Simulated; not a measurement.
{"formula": "Sr2ZnSn2OS6", "space_group": "P-42_1m", "property": "relaxed structure and ground state", "method": {"name": "PBE", "program": "dft", "in_general": "The crystal is relaxed with density functional theory in a plane-wave PAW code, using PBE, a GGA functional, with spin. DFT starts from a learned potential's guess (PET-MAD or PET-OMat) where that lies near the starting structure, and from the starting structure too where the guess goes far. A few collinear magnetic orders are tried wherever a moment survives, and the relaxation keeps the starting symmetry unless such an order lowers it. All this is at 0 K, for perfectly ordered crystals, without zero-point energy, spin–orbit coupling, a Hubbard U or long-range dispersion forces."}, "values": {"volume_Å3_per_atom": 25.54, "density_g_per_cm3": 3.72, "formation_energy_eV_per_atom": -1.223, "band_gap_eV": 1.88, "least_direct_gap_eV": 1.92, "magnetic_order": "none"}, "structure": {"cell": {"a": 9.779, "c": 6.411}, "sites": [["Sr", "4e", 0.1567, 0.6567, 0.4907], ["Zn", "2a", 0, 0, 0], ["Sn", "4e", 0.3667, 0.8667, 0.9328], ["O", "2c", 0, 0.5, 0.2103], ["S", "4e", 0.3662, 0.8662, 0.3006], ["S", "8f", 0.0635, 0.1636, 0.2496]], "relaxed_in": "PBE", "starting_structure": "a measured one from the Crystallography Open Database", "before_relaxation": {"space_group": "P-42_1m", "cell": {"a": 9.664, "c": 6.33}, "sites": [["Sr", "4e", 0.1571, 0.6571, 0.4916], ["Zn", "2a", 0, 0, 0], ["Sn", "4e", 0.3664, 0.8664, 0.9294], ["O", "2c", 0, 0.5, 0.2106], ["S", "4e", 0.366, 0.866, 0.296], ["S", "8f", 0.0637, 0.1642, 0.2521]]}}, "measured": ["The calculation began from the structure of COD 1566786 (Cheng et al., Chemical Science, 2022, doi:10.1039/D2SC00099G)."], "notes_on_the_results": {"notes": ["Relaxed Sr₂ZnSn₂OS₆: space group P-42_1m, 24 atoms in the primitive cell, 25.54 Å³ per atom, 3.72 g/cm³", "Neighbours: Sr has 1 O at 2.82 Å and 7 S at 3.14 to 3.20 Å. Zn has 4 S at 2.35 Å [ZnS₄ tetrahedron, angles 94 to 118°]. Sn has 1 O at 2.06 Å and 3 S (1 at 2.36 and 2 at 2.40 Å) [SnOS₃ tetrahedron, angles 97 to 119°]. O has 2 Sn at 2.06 Å (127° apart) and 2 Sr at 2.82 Å. S1 has 1 Sn at 2.36 Å and 3 Sr (1 at 3.14 and 2 at 3.15 Å). S2 has 1 Zn at 2.35 Å, 1 Sn at 2.40 Å (Zn–S–Sn 108°) and 2 Sr at 3.18 and 3.20 Å. The shortest Sn–Sn distance is 3.69 Å, Zn–Sn 3.84 Å and Sr–Sn 3.93 Å.", "Formation energy: −1.223 eV per atom, from fcc Sr (space group Fm-3m), hcp Zn (space group P6_3/mmc), grey Sn (space group Fd-3m), O₂ molecules and orthorhombic S₈ (space group Fddd).", "Magnetism: no moments survive from a start with parallel spins.", "Band gap (PBE): 1.88 eV, indirect, from M to Γ. The least direct gap is 1.92 eV, at Γ."]}, "run_times": {"this_calculation": ["The learned potential PET-MAD, first guess at the structure, which DFT may not use (24 atoms): 14 s on 4 vCPUs (AMD EPYC).", "PBE single point, 2 runs (24 atoms): 24 s (16 k-points, spin-polarised) and 27 s (72 k-points) on 4 vCPUs (AMD EPYC).", "PBE relaxation (24 atoms, 16 k-points, 6 steps): 22 s on 4 vCPUs (AMD EPYC).", "PBE single point with band energies (24 atoms, 16 k-points, bands at 37 k-points): 13 s on 16 vCPUs (AMD EPYC).", "PBE single point with band energies (24 atoms, 16 k-points, bands at 13 k-points): 26 s on 4 vCPUs (AMD EPYC).", "Together these used 11 vCPU-minutes."]}}